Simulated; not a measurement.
{"formula": "BiSbF8", "space_group": "P2_1/m", "property": "lattice thermal conductivity", "of": {"temperature_K": 600}, "method": {"name": "the phonons' Boltzmann equation by relaxation times, with three-phonon and isotope scattering, and wave-like tunnelling between branches, on forces from r²SCAN+rVV10", "program": "The DFT code and phono3py 4.13, with our own scripts for the force constants", "known_error": "In our tests near 300 K, some in PBEsol, crystals that were too anharmonic for this method or had imaginary modes came out at 0.3 to 4 times the measured value."}, "notes": ["The crystal is taken as perfectly ordered, and any mixing of its elements on one kind of site, as in a solid solution, would usually lower the conductivity, and greatly if their masses differ widely.", "An element's sites are numbered in the order in which the structure lists them.", "Wavevectors q are in the reciprocal axes of the conventional cell.", "The vibrations are calculated without spin–orbit coupling, which can shift them with such heavy atoms.", "The remaining notes are on the crystal's structure and ground state.", "Without spin–orbit coupling, the gap in r²SCAN+rVV10 of a compound of Pb, Bi or Po can be far wider than the real one, as it is in PbTe and Bi₂Te₃.", "With spin–orbit coupling a gap in r²SCAN+rVV10 is usually too narrow, so it needn't be nearer the real one than the gap without."], "caution": "Some of these results are doubtful; see the notes after them.", "values": {"conductivity_W_per_m_K": null}, "structure": {"cell": {"a": 6.265, "b": 6.631, "c": 7.128, "beta": 105.08}, "sites": [["Bi", "2e", 0.0764, 0.25, 0.4198], ["Sb", "2e", 0.6902, 0.25, 0.8118], ["F", "2e", -0.0454, 0.25, 0.7208], ["F", "2e", 0.446, 0.25, -0.0863], ["F", "2e", 0.506, 0.25, 0.5545], ["F", "2e", 0.8831, 0.25, 0.0679], ["F", "4f", 0.1954, 0.5309, 0.6088], ["F", "4f", 0.2868, 0.4659, 0.1986]], "relaxed_in": "r²SCAN+rVV10", "starting_structure": "a guess, made by putting other elements into another crystal's structure, and relaxing or resizing it with learned potentials"}, "ground_state": {"method": "r²SCAN+rVV10", "program": "dft", "energy_above_hull_meV_per_atom": 0, "magnetic_order": "none"}, "notes_on_the_results": {"notes": ["The conductivity isn't settled, since the fitted force constants give imaginary phonons, among them one of 22i cm⁻¹ at q = (1/2, 0, 1/2) (in the Brillouin zone of P2_1/m), with 83% of its kinetic energy on F (30% on F6 and 20% on F1) and 15% on Sb, so the crystal may be unstable at 0 K in this method, though the error from the fit or the k-points can be as large in a soft mode.", "With the imaginary modes simply left out, phono3py gives 0.69 W/(m K) at 600 K, as a mean over directions, with principal values from 0.54 to 0.86. That is by relaxation times and tunnelling, and without four-phonon scattering. It may be far off, and counts as no value. In our test in DFT, five real crystals with modes of up to 110i cm⁻¹ came out at 0.3 to 1.9 times their measured conductivities.", "Its harmonic spectrum, by frozen waves, leaves it unsettled whether any mode is imaginary. The lowest came out at 6i cm⁻¹ at q = (1/2, 0, 0).", "The remaining notes are on the crystal's structure and ground state.", "The crystal's relaxation moved far from the starting structure.", "An estimate puts this formula's other structure higher. It rests on a stored DFT result in the DFT code's r²SCAN+D4, shifted by a fit to the scale of the DFT code's r²SCAN+rVV10. Only the shift depends on a structure that a learned potential relaxed."]}, "run_times": {"this_property": ["Drawing of randomly displaced supercells: 2 s on 4 vCPUs (AMD EPYC).", "r²SCAN+rVV10 single point, 74 runs: from 8 s (60 atoms, 4 k-points) to 29 s (100 atoms, 2×2×2 k-mesh) on 16 vCPUs (AMD EPYC), summing to 17 min.", "r²SCAN DFPT permittivity and Born charges with their ground state (20 atoms, 36 k-points, further k-points of its own for the field's response): 15 s on 16 vCPUs (AMD EPYC).", "phono3py, harmonic phonons, after a fit of force constants to given forces (20 atoms, 343 q-points): 1.9 min on 16 vCPUs (AMD EPYC).", "phono3py, phonon Boltzmann transport by relaxation times with three-phonon scattering, after a fit of force constants to given forces (20 atoms, 343 q-points): 3.5 min on 16 vCPUs (Intel Xeon).", "Together these used 5.9 vCPU-hours."]}}